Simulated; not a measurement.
{"formula": "NiPt3", "space_group": "I4/mmm", "property": "magnetic ground state among collinear orders", "method": {"name": "r²SCAN", "program": "dft", "known_error": "On metals of V to Ni other than oxides and halides in our tests, it told rightly whether a magnet has a net moment or is an antiferromagnet in 82 of 96, made strong magnets' net moments 14% too large on average, and gave moments to 13 of 22 that have no magnetic order. Its competing phases and elements may have used one too. Put on one zero, their energies agreed within 0.13 meV per atom in nine of ten, but about one magnetic run in fifty ended in another state."}, "notes": ["The moments are spins alone, and a site's is that within a sphere whose radius is about 0.4 of its atom's shortest bond.", "A label such as Pt1 counts that element's sites, in the structure's order.", "The values with spin–orbit coupling rest on a further run, with no atom moved and the spins started along c. All the others leave it out.", "Moments that are too large can reverse the polarisation's sign, as they do in iron.", "In our tests r²SCAN made most magnetic metals' net moments too large, a few by over half. A weak moment can be several times too large, and even a large one may not be real."], "caution": "Some of these results are doubtful; see the notes after them.", "values": {"magnetic_order": "ferromagnetic", "kind_of_order_is_decided_in_this_method": true, "net_moment_μB_per_formula_unit": 2.08, "magnetisation_T": 0.42, "site_moments_μB": {"Ni": 1.0, "Pt1": 0.44, "Pt2": 0.38}, "spin_polarisation_at_fermi_level_percent": -46, "with_spin_orbit": {"sizes_of_spin_moments_μB": {"Ni": 0.96, "Pt": 0.31}, "net_spin_moment_μB_per_formula_unit": 1.8}, "without_it_on_the_same_k_points": {"sizes_of_spin_moments_μB": {"Ni": 0.99, "Pt": 0.4}, "net_spin_moment_μB_per_formula_unit": 2.07}, "list_of_orders": [{"order": "parallel spins", "energy_meV_per_magnetic_atom": 0}, {"order": "spins opposed in all of the Ni–Ni pairs at 3.85 Å and half at 4.72 Å (no moment on Pt)", "energy_meV_per_magnetic_atom": 59}, {"order": "spins opposed in none of the Ni–Ni pairs at 3.85 Å and all at 4.72 Å (no moment on Pt)", "energy_meV_per_magnetic_atom": 74}, {"order": "spins opposed in half of the Ni–Ni pairs at 3.85 Å and half at 4.72 Å (no moment on Pt)", "energy_meV_per_magnetic_atom": 74}]}, "structure": {"cell": {"a": 3.852, "c": 7.719}, "sites": [["Ni", "2a", 0, 0, 0], ["Pt", "2b", 0, 0, 0.5], ["Pt", "4d", 0, 0.5, 0.25]], "relaxed_in": "r²SCAN", "starting_structure": "a calculated one from the Alexandria database"}, "ground_state": {"method": "r²SCAN", "program": "dft", "energy_above_hull_meV_per_atom": 40}, "notes_on_the_results": {"notes": ["By their coarse meshes of k-points, the list's energies can be several meV off.", "The polarisation is averaged over about 0.1 eV, and is negative since it favours the minority spin.", "Another structure of this formula, one built by analogy with a form of CoPt₃, in space group R-3m, lies 36 meV per atom below the crystal.", "This is the lowest state found from 16 collinear starts. The list's distances and energies, per Ni, are from rougher runs with fewer k-points, on the structure relaxed from parallel spins. With the two compared states relaxed and with the full k-points, the best other state lies 59 meV per Ni higher. The list leaves out the state without moments, which lies at +154."]}}